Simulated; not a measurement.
{"formula": "CaMgIn", "space_group": "P4/nmm", "property": "relaxed structure and formation energy", "method": {"name": "r²SCAN", "program": "dft", "known_error": "On alloys and other crystals with few anions or none in our tests, it missed measured formation enthalpies by 0.05 eV per atom and volumes by 1.5% on average. Its competing phases and elements may have used any of our builds. Put on one zero, their energies agreed within 0.13 meV per atom in nine of ten, but about one magnetic run in fifty ended in another state."}, "notes": ["A learned potential took the relaxation's first steps, and DFT finished it. No distortion of lower symmetry was looked for, except any that an order of spins or orbitals brings, so the crystal may be unstable against one.", "The states at the Fermi level are averaged over about 0.1 eV.", "The formation energy is relative to fcc Ca, hcp Mg and tetragonal In."], "caution": "Some of these results are doubtful; see the notes after them.", "structure": {"origin_choice": 2, "cell": {"a": 4.518, "c": 8.211}, "sites": [["Ca", "2c", 0.25, 0.25, 0.3453], ["Mg", "2a", 0.75, 0.25, 0], ["In", "2c", 0.25, 0.25, 0.7564]], "relaxed_in": "r²SCAN", "before_relaxation": {"source": "a calculated one from the Alexandria database", "space_group": "P4/nmm", "origin_choice": 2, "cell": {"a": 4.521, "c": 8.264}, "sites": [["Ca", "2c", 0.25, 0.25, 0.3465], ["Mg", "2a", 0.75, 0.25, 0], ["In", "2c", 0.25, 0.25, 0.7533]]}}, "values": {"formation_energy_eV_per_atom": -0.414, "energy_above_hull_meV_per_atom": 8, "cohesive_energy_eV_per_atom": 2.48, "band_gap_eV": 0.0, "states_at_fermi_level_per_eV_per_atom": 0.51, "unenhanced_sommerfeld_coefficient_mJ_per_K2_per_mol_of_atoms": 1.21, "density_g_per_cm3": 3.55, "volume_Å3_per_atom": 27.94, "magnetic_order": "none", "dimensions_of_bonding": 3, "is_polar": false, "nearest_neighbours_Å": {"Mg–In": 3.02, "Ca–In": 3.3}, "neighbours": {"Ca": "5 In (4 at 3.30 and 1 at 3.38 Å), 4 Mg at 3.63 Å and 4 Ca at 4.08 Å", "Mg": "4 In at 3.02 Å, 4 Mg at 3.19 Å and 4 Ca at 3.63 Å [cuboctahedron]", "In": "4 Mg at 3.02 Å and 5 Ca (4 at 3.30 and 1 at 3.38 Å)"}, "lowest_mixture_of_other_formulas": [{"formula": "Ca3Mg7In4", "space_group": "C2/m", "share_of_atoms": 0.467, "formation_energy_eV_per_atom": -0.296, "structure_is_from": "Alexandria"}, {"formula": "CaIn", "space_group": "I4/mmm", "share_of_atoms": 0.333, "formation_energy_eV_per_atom": -0.586, "structure_is_from": "the Materials Project"}, {"formula": "Ca2Mg3In", "space_group": "P6_3/mmc", "share_of_atoms": 0.2, "formation_energy_eV_per_atom": -0.287, "structure_is_from": "our own calculations"}], "energy_above_that_mixture_meV_per_atom": -23}, "notes_on_the_results": {"notes": ["The hull is built from a list of measured and predicted phases of these elements, in the same method. Most of those were relaxed by a learned potential and then loosely by DFT, which in a few left the potential's cell as it was. Where a further search of such a phase's structure and magnetic order ended lower and lowers the hull, that result counts.", "In a separate calculation of its elastic constants at 0 K, a strain lowered the structure's energy, so it came out mechanically unstable. These values are for it undistorted.", "The crystal lies 8 meV per atom above another structure of this formula, one from OQMD in space group P-62m. That structure has a formation energy of −0.422 eV per atom and 26.9 Å³ per atom, and is listed with 9 atoms in its primitive cell.", "No lower state came from starting with parallel or opposed spins."]}, "run_times": {"relaxation_and_ground_state": ["The learned potential PET-MAD, first guess at the structure, which DFT may not use (6 atoms): 10 s on 4 vCPUs (Intel Xeon).", "r²SCAN single point, 10 runs: from 6 s (6 atoms, 192 k-points, spin-polarised, light settings) to 23 s (12 atoms, 96 k-points, spin-polarised, light settings) on 4 vCPUs (AMD EPYC), summing to 2.0 min.", "r²SCAN single point (12 atoms, 96 k-points, spin-polarised, light settings): 12 s on 16 vCPUs (AMD EPYC).", "r²SCAN relaxation (6 atoms, 216 k-points, 5 steps): 14 s on 4 vCPUs (AMD EPYC).", "r²SCAN single point with band energies (6 atoms, 294 k-points, bands at 144 k-points): 11 s on 4 vCPUs (AMD EPYC).", "Together these used 13 vCPU-minutes."]}}